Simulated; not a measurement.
{"formula": "Ca6Ga2NF", "space_group": "Fm-3m", "property": "orbital make-up of the electronic states", "method": {"name": "r²SCAN, with Löwdin's projections of the states", "program": "our DFT code", "known_error": "In our tests on 61 crystals, our DFT code and VASP agreed within 0.05 eV on a centre and 1 point on a share nine times in ten, but another choice of orbitals often changes a share by 10 to 60% of itself, and typically moves a centre by 0.1 eV, or by 0.3 for an early metal's d and 0.7 for a metal's p."}, "notes": ["Our DFT code projects the states on free atoms' orbitals, made orthogonal by Löwdin's method, and our own script averages over energy, so counts and shares are approximate.", "A shell's centre is the mean energy of the middle 80% of its filled states, over all its element's atoms, and its marks are the means around their 10% and 90% points. Its count includes its share of the bonds, so a formally empty shell has one too.", "What a shell has below the lowest energy that is counted, as in the 2s bands of N, O and F, is left out, so its count can be short.", "Energies are from the Fermi level, and states are counted down to −12 eV, or −17 for Ga 4s. A shell may have gaps between its marks, so its centre is a mean and needn't be a level. Weight in a distant band can pull a mark far out, and the centre too.", "Densities of states are of both spins, and are converged to about 5%, except beside narrow peaks and in dips. Those at the Fermi level are averaged over about 0.1 eV, so beside a steep edge they take in its tail.", "The rest of the states lies in shells that aren't named, such as most elements' outer s, or in no orbital, as between the atoms. Most metals' empty p shells aren't projected on, so their neighbours' counts and shares take in part of that weight.", "The empty d shell of Ca is projected on for the shares, and not for the counts.", "The d shell of Ca is wide enough to take in part of the neighbours' states, so its weight at the Fermi level can be too high.", "The remaining notes are on the crystal's structure and ground state.", "r²SCAN can give a metal moments that are too large, or that the real one lacks, and can choose the wrong order."], "caution": "The crystal's structure or ground state is in some doubt; see the notes after the results.", "structure": {"cell": {"a": 9.7}, "sites": [["Ca", "24e", 0.2415, 0, 0], ["Ga", "8c", 0.25, 0.25, 0.25], ["N", "4a", 0, 0, 0], ["F", "4b", 0.5, 0.5, 0.5]], "relaxed_in": "r²SCAN", "starting_structure": "a calculated one from the Alexandria database"}, "values": {"filled_shells": {"Ga 4s": {"electrons_per_atom": 1.6, "centre_eV": -5.56, "lower_mark_eV": -6.0, "upper_mark_eV": -4.0}, "Ga 4p": {"electrons_per_atom": 3.5, "centre_eV": -0.86, "lower_mark_eV": -2.0, "upper_mark_eV": -0.1}, "N 2p": {"electrons_per_atom": 4.9, "centre_eV": -2.78, "lower_mark_eV": -2.9, "upper_mark_eV": -1.9}, "F 2p": {"electrons_per_atom": 5.8, "centre_eV": -8.4, "lower_mark_eV": -8.4, "upper_mark_eV": -8.4}}, "states_at_the_fermi_level_per_eV_per_atom": 0.66, "mean_states_per_eV_per_atom_in_ranges_from_the_fermi_level": {"−1.5 to 0 eV": 0.57, "−0.3 to 0 eV": 0.64, "0 to 0.3 eV": 0.53, "0 to 1.5 eV": 0.17}, "shares_at_the_fermi_level_percent": {"Ga 4p": 49, "Ca 3d": 46, "the rest": 4}, "states_at_the_fermi_level_per_eV_per_atom_of_its_element": {"Ca 3d": 0.51, "Ga 4s": 0.014, "Ga 4p": 1.62, "N 2p": 0.017, "F 2p": 0.007}}, "ground_state": {"method": "r²SCAN", "program": "our DFT code", "energy_above_hull_meV_per_atom": 10, "magnetic_order": "ferromagnetic", "kind_of_order_is_decided_in_this_method": false}, "notes_on_the_results": {"notes": ["Within 1.5 eV of the Fermi level the density of states, per eV and atom and averaged over about 0.1 eV, is highest (0.68) at −0.05 eV. It stays above half of that from −1.58 to +0.28 eV, which reaches beyond those 1.5 eV. Within 1.5 eV of the Fermi level it is lowest (0.012) at +0.80 eV.", "The remaining notes are on the crystal's structure and ground state.", "The magnetic order is undecided, since a rougher run with opposed spins, which are slight within the atomic spheres, ended near or below parallel spins and wasn't followed up."]}, "run_times": {"this_property": ["Our DFT code, r²SCAN single point with density of states, 2 runs (10 atoms, 7×7×7 k-mesh, 12×12×12 k-mesh for the density of states, spin-polarised): 21 to 26 s each on 16 vCPUs (AMD EPYC).", "Of these, the runs added for the analysis of the shells (methods run: r²SCAN) used 5.6 vCPU-minutes.", "Of these, the runs added for the analysis of the Fermi level (methods run: r²SCAN) used 6.9 vCPU-minutes.", "A calculation may also rest on runs that weren't added for it."]}}